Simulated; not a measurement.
{"formula": "SrYAgTe2Se", "space_group": "Cmcm", "property": "orbital make-up of the electronic states", "method": {"name": "r²SCAN+rVV10, with Löwdin's projections of the states", "program": "our DFT code", "known_error": "In our tests on 61 crystals, our DFT code and VASP agreed within 0.05 eV on a centre and 1 point on a share nine times in ten, but another choice of orbitals often changes a share by 10 to 60% of itself, and typically moves a centre by 0.1 eV, or by 0.3 for an early metal's d and 0.7 for a metal's p."}, "notes": ["Our DFT code projects the states on free atoms' orbitals, made orthogonal by Löwdin's method, and our own script averages over energy, so counts and shares are approximate.", "A shell's centre is the mean energy of the middle 80% of its filled states, over all its element's atoms, and its marks are the means around their 10% and 90% points. Its count includes its share of the bonds, so a formally empty shell has one too.", "Energies are from the valence-band top, and states are counted down to −12 eV, or −17 for Y 4d, Te 5s, Te 5p and Se 4p. A shell may have gaps between its marks, so its centre is a mean and needn't be a level. Weight in a distant band can pull a mark far out, and the centre too.", "The shares of the highest filled and the lowest empty state are means over any states that are degenerate with them. Those within 0.3 eV can differ, since a flatter band nearby can outweigh that state.", "The rest of the states lies in shells that aren't named, such as most elements' outer s, or in no orbital, as between the atoms. Most metals' empty p shells aren't projected on, so their neighbours' counts and shares take in part of that weight.", "The empty d shell of Sr is projected on for the shares, and not for the counts.", "The d shells of Sr and Y are wide enough to take in part of the neighbours' states, so their weight in the filled states can be too high.", "These states are calculated without spin–orbit coupling, which would split Se 4p and Te 5p.", "The remaining notes are on the crystal's structure and ground state.", "r²SCAN+rVV10 puts Cu's and Ag's filled d levels too high, so such a compound's gap is typically 0.6 to 1.1 eV too narrow, and can close.", "With spin–orbit coupling a gap in r²SCAN+rVV10 is usually too narrow, so it needn't be nearer the real one than the gap without."], "values": {"filled_shells": {"Ag 4d": {"electrons_per_atom": 9.8, "centre_eV": -4.3, "lower_mark_eV": -4.9, "upper_mark_eV": -2.2}, "Y 4d": {"electrons_per_atom": 1.9, "centre_eV": null, "lower_mark_eV": null, "upper_mark_eV": -1.1}, "Te 5s": {"electrons_per_atom": 1.8, "centre_eV": -10.72, "lower_mark_eV": -11.1, "upper_mark_eV": -8.8}, "Te 5p": {"electrons_per_atom": 4.9, "centre_eV": -2.14, "lower_mark_eV": -4.2, "upper_mark_eV": -0.7}, "Se 4p": {"electrons_per_atom": 5.0, "centre_eV": -2.91, "lower_mark_eV": -4.9, "upper_mark_eV": -1.1}}, "shares_within_0.3_eV_of_the_valence_band_top_percent": {"Te 5p": 61, "Se 4p": 21, "Ag 4d": 9, "Y 4d": 3, "Sr 4d": 1, "the rest": 3}, "shares_within_0.3_eV_of_the_conduction_band_bottom_percent": {"Y 4d": 63, "Sr 4d": 19, "Te 5p": 6, "Se 4p": 2, "Ag 4d": 2, "the rest": 7}, "shares_of_the_highest_filled_state_percent": {"Te 5p": 62, "Se 4p": 26, "Ag 4d": 10, "the rest": 1}, "shares_of_the_lowest_empty_state_percent": {"Y 4d": 63, "Sr 4d": 22, "Te 5p": 3, "Ag 4d": 3, "Se 4p": 2, "the rest": 7}}, "structure": {"cell": {"a": 4.375, "b": 14.471, "c": 10.811}, "sites": [["Ag", "4c", 0, 0.4767, 0.25], ["Sr", "4c", 0, 0.7384, 0.25], ["Y", "4a", 0, 0, 0], ["Te", "8f", 0, 0.3539, 0.0546], ["Se", "4c", 0, 0.0815, 0.25]], "relaxed_in": "r²SCAN+rVV10", "starting_structure": "a calculated one from the Open Quantum Materials Database"}, "ground_state": {"method": "r²SCAN+rVV10", "program": "our DFT code", "energy_above_hull_meV_per_atom": 27, "magnetic_order": "none"}, "notes_on_the_results": {"notes": ["Part of Y 4d lies far down, among the s bands, which pull its lower mark down to −9.3 eV, and can pull its centre too, which comes out at −2.97 eV, so neither is given as a value."]}, "run_times": {"this_property": ["Our DFT code, r²SCAN+rVV10 single point with density of states, 2 runs (12 atoms, 108 k-points, 845-point k-mesh for the density of states): 33 to 45 s each on 16 vCPUs (AMD EPYC).", "Of these, the runs added for the analysis of the shells (methods run: r²SCAN+rVV10) used 12 vCPU-minutes.", "Of these, the runs added for the analysis of the band edges (methods run: r²SCAN+rVV10) used 8.8 vCPU-minutes.", "A calculation may also rest on runs that weren't added for it."]}}